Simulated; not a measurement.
{"formula": "CaBi2Ta2O9", "space_group": "C2/m", "property": "refractive index and optical absorption", "method": {"name": "r²SCAN by independent particles, moved to HSE06's gap, without excitons, local fields, phonons or spin–orbit coupling", "program": "dft", "known_error": "In our tests on 54 crystals with direct gaps over 1.2 eV, it missed the refractive index measured below the gap by 3% on average, while Abbe numbers were about a quarter too high, and absorption near the edge was often only half the measured."}, "notes": ["If p, d or f levels of Bi form a band edge, spin–orbit coupling mixes them, which can brighten a weak or forbidden transition, though not one that parity forbids, and can shrink the spread between polarisations.", "The onsets share the error of HSE06's gap. In our tests on 25 oxides of early transition metals to which it gave 2 to 4 eV, HSE06 missed the measured gap, mostly an edge of absorption, by 0.4 eV on average, and was usually too wide."], "values": {"refractive_index_at_long_wavelengths": 2.2, "electronic_permittivity": 4.82, "refractive_index_at_589_nm": 2.26, "refractive_index_at_589_nm_by_polarisation": {"at 46° from c": 2.2, "along b": 2.25, "at 37° from a": 2.32}, "birefringence_at_long_wavelengths": 0.102, "birefringence_at_589_nm": 0.117, "abbe_number": 26, "onset_of_direct_absorption_at_1_per_μm_eV": 4.64, "onset_above_band_gap_eV": 1.02, "onset_of_direct_absorption_at_10_per_μm_eV": 5.02, "direct_absorption_at_589_nm_per_μm": 0, "efficiency_of_an_ideal_solar_cell_0.5_μm_thick_by_direct_absorption_percent": 0.0}, "structure": {"cell": {"a": 5.521, "b": 5.521, "c": 12.757, "beta": 99.05}, "sites": [["Ca", "2a", 0, 0, 0], ["Bi", "4i", 0.2511, 0, 0.3995], ["Ta", "4i", 0.4333, 0, 0.8366], ["O", "2b", 0, 0.5, 0], ["O", "4h", 0, 0.2537, 0.5], ["O", "4i", 0.3988, 0, 0.6865], ["O", "8j", 0.1982, 0.2518, 0.8555]], "relaxed_in": "r²SCAN", "starting_structure": "a calculated one from the Materials Project"}, "ground_state": {"method": "r²SCAN", "program": "dft", "energy_above_hull_meV_per_atom": 44, "magnetic_order": "none"}, "notes_on_the_results": {"notes": ["Every transition is moved up by 0.89 eV, which makes the least direct gap 4.15 eV, as in HSE06. The band gap in HSE06 is 3.62 eV, and without phonons nothing is absorbed between the two.", "The transition across r²SCAN's least direct gap, at Γ, is forbidden or nearly so: its Kane energy 2|p|²/m is under 0.01 eV. The first transition at that point whose mean Kane energy is 1 eV or more lies 0.42 eV higher.", "Direct absorption that is under 1 per μm, but can still matter in a thick piece, begins at the least direct gap of 4.15 eV.", "Some polarisation reaches 1 per μm at 4.58 eV, and at 4.87 eV all of them do, a spread of 0.30 eV. The first polarisation lies at 39° from c and the last at 27° from a, 68° apart.", "Up to 11 eV, the mean ε₂, smoothed by 0.1 eV, has a peak of 8.4 at 6.1 eV.", "Spin–orbit coupling, which is left out, narrows the band gap by 0.07 eV, but hardly changes the least direct one.", "The remaining notes are on the crystal's structure and ground state.", "The crystal's relaxation began in space group P-1 with 14 atoms in the primitive cell, and ended within 0.03 Å of the higher symmetry of space group C2/m.", "The crystal lies 44 meV per atom above another structure of this formula, a measured one (COD 1526607) in space group Cmc2_1.", "Without spin–orbit coupling, a wide gap in r²SCAN of an oxide of Bi is typically within about 10% of the measured edge of absorption."]}, "run_times": {"this_property": ["HSE06 single point with band energies (14 atoms, 50 k-points, bands at 7 k-points): 31 s on 16 vCPUs (AMD EPYC).", "r²SCAN single point with independent-particle optics (14 atoms, 98 k-points, 117 bands, k·p interpolation between the k-points): 1.9 min on 4 vCPUs (Intel Xeon).", "r²SCAN single point with independent-particle optics (14 atoms, 98 k-points, 1 k-point for the optics, 38 empty bands): 40 s on 4 vCPUs (Intel Xeon).", "Together these used 19 vCPU-minutes."]}}